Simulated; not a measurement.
{"formula": "Ba2MgAsP", "space_group": "Cmc2_1", "property": "spin–orbit splittings at the band edges", "method": {"name": "r²SCAN with spin–orbit coupling", "program": "dft", "known_error": "In our tests on 11 semiconductors with no atom heavier than tellurium, r²SCAN's split-off energies were typically 5% under the measured ones (in Carrier and Wei, arXiv:cond-mat/0403409), while its gaps are usually too narrow, and its spin splittings have had only one test against measurement (Sakano et al., arXiv:1205.3005)."}, "notes": ["The bands, and so the gap, were made self-consistent with spin–orbit coupling, with no atom moved.", "Coordinates of k are in the reciprocal axes of the conventional cell.", "The remaining notes are on the crystal's structure and ground state.", "The gap in r²SCAN+rVV10 is typically 20 to 30% too narrow, by our tests."], "structure": {"cell": {"a": 4.539, "b": 17.186, "c": 7.99}, "sites": [["Ba", "4a", 0, 0.0417, 0], ["Ba", "4a", 0, 0.2008, 0.3191], ["Mg", "4a", 0, 0.4087, 0.1383], ["As", "4a", 0, 0.1686, 0.7116], ["P", "4a", 0, 0.4466, 0.8044]], "relaxed_in": "r²SCAN+rVV10", "starting_structure": "a calculated one, made by putting other elements into a structure from the Materials Project or the Crystallography Open Database and relaxing it with the learned potential PET-OMat"}, "values": {"r²SCAN_gap_without_the_coupling_eV": 1.29, "r²SCAN_gap_with_the_coupling_eV": 1.27, "valence_top_at": "Γ", "conduction_bottom_at": "zone-boundary point k = (0, 1, 0)", "valence_spin_splitting_meV": 0, "valence_spin_splitting_coefficient_α_eV_Å": 0.18, "conduction_spin_splitting_meV": 0, "conduction_spin_splitting_coefficient_α_eV_Å": "under 0.05"}, "ground_state": {"method": "r²SCAN+rVV10", "program": "dft", "energy_above_hull_meV_per_atom": 9, "magnetic_order": "none"}, "notes_on_the_results": {"notes": ["Without the coupling, the valence edge at Γ has three levels within 180 meV. With it, the second pair of levels there lies 136 meV lower than the first, and the third 216 meV lower. The closest fit to one threefold level has a split-off energy of 87 meV. That doesn't count as a value, since unrelated levels can fit an energy so far under their spread by chance.", "Without the coupling, the conduction edge isn't a threefold level that lies clear of the other bands, so it gets no split-off energy.", "Spins at the valence edge: the band's two branches lie within 1 meV of each other. Near Γ they part by 2αk, with a linear coefficient α of 0.18 eV Å along [1 0 0] and next to nothing across it. The spins keep mostly to one axis, along [0 1 0]. Their component along it makes up 100% of their squared length, with each direction of k weighted by its splitting squared. Rashba's pattern makes up 47% of the spins' squared length, with the same weights.", "Spins at the conduction edge: the band's two branches lie within 1 meV of each other. Near the zone-boundary point k = (0, 1, 0) they have no splitting that is linear in k, or one with a coefficient under 0.05 eV Å. The fit gives about 0.028, which is too small to be resolved here."]}, "run_times": {"this_property": ["r²SCAN single point, 2 runs (10 atoms): 9 s (45 k-points) and 19 s (144 k-points) on 4 vCPUs (AMD EPYC).", "r²SCAN single point with band energies, 2 runs (10 atoms, 45 k-points): 15 s (bands at 18 k-points) and 23 s (bands at 62 k-points) on 4 vCPUs (AMD EPYC).", "r²SCAN+SOC single point with band energies (10 atoms, 45 k-points, with a search for the band edges over many further k-points): 45 s on 16 vCPUs (AMD EPYC).", "Together these used 16 vCPU-minutes."]}}